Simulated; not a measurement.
{"formula": "MnFe2Zn6", "space_group": "C2/m", "property": "magnetic ground state among collinear orders", "method": {"name": "r²SCAN", "program": "dft", "known_error": "On metals of V to Ni other than oxides and halides in our tests, it told rightly whether a magnet has a net moment or is an antiferromagnet in 82 of 96, made strong magnets' net moments 14% too large on average, and gave moments to 13 of 22 that have no magnetic order. Its competing phases and elements may have used any of our builds. Put on one zero, their energies agreed within 0.13 meV per atom in nine of ten, but about one magnetic run in fifty ended in another state."}, "notes": ["The moments are spins alone, and a site's is that within a sphere whose radius is about 0.4 of its atom's shortest bond.", "A label such as Zn2 counts that element's sites, in the structure's order.", "Moments that are too large can reverse the polarisation's sign, as they do in iron.", "r²SCAN puts the magnetic metals Cr, Fe and Co too low in energy beside many of their compounds, so one that has been made can seem unstable, most of all where that element is among its competing phases.", "In our tests r²SCAN made most magnetic metals' net moments too large, a few by over half. A weak moment can be several times too large, and even a large one may not be real."], "caution": "Some of these results are doubtful; see the notes after them.", "values": {"magnetic_order": "ferromagnetic", "kind_of_order_is_decided_in_this_method": true, "net_moment_μB_per_formula_unit": 8.61, "magnetisation_T": 0.83, "site_moments_μB": {"Mn": 3.56, "Fe": 2.7, "Zn2": -0.03, "Zn3": -0.04}, "spin_polarisation_at_fermi_level_percent": -14, "list_of_orders": [{"order": "parallel spins", "energy_meV_per_magnetic_atom": 0}, {"order": "spins opposed in none of the Fe–Fe pairs at 2.47 Å, none of the Fe–Mn pairs at 2.55 Å and half of the Fe–Fe pairs at 5.13 Å", "energy_meV_per_magnetic_atom": 11.8}, {"order": "spins opposed in none of the Fe–Fe pairs at 2.47 Å, none of the Fe–Mn pairs at 2.55 Å and all of the Fe–Fe pairs at 5.13 Å", "energy_meV_per_magnetic_atom": 16.9}, {"order": "Fe opposed to Mn (spins opposed in none of the Fe–Fe pairs at 2.47 Å, all of the Fe–Mn pairs at 2.55 Å and none of the Fe–Fe pairs at 5.13 Å)", "energy_meV_per_magnetic_atom": 180}, {"order": "spins opposed in all of the Fe–Fe pairs at 2.47 Å, none of the Fe–Mn pairs at 2.55 Å and none of the Fe–Fe pairs at 5.13 Å", "energy_meV_per_magnetic_atom": 233}]}, "structure": {"cell": {"a": 9.069, "b": 4.194, "c": 7.774, "beta": 125.24}, "sites": [["Mn", "2a", 0, 0, 0], ["Fe", "4i", 0.2239, 0, 0.9017], ["Zn", "4i", 0.1065, 0, 0.4401], ["Zn", "4i", 0.3334, 0, 0.3192], ["Zn", "4i", 0.4412, 0, 0.7815]], "relaxed_in": "r²SCAN", "starting_structure": "a calculated one from the Alexandria database"}, "ground_state": {"method": "r²SCAN", "program": "dft", "energy_above_hull_meV_per_atom": 60}, "notes_on_the_results": {"notes": ["By their coarse meshes of k-points, the list's energies can be several meV off.", "The polarisation is averaged over about 0.1 eV, and is negative since it favours the minority spin.", "This is the lowest state found from 13 collinear starts. The list's distances and energies, per Mn or Fe atom, are from rougher runs with fewer k-points, on the structure relaxed from parallel spins. With the two compared states relaxed and with the full k-points, the best other state (spins opposed in none of the Fe–Fe pairs at 2.47 Å, none of Fe–Mn at 2.55 Å and all of Fe–Fe at 5.13 Å) lies 8.3 meV per Mn or Fe atom higher. The list leaves out further states, from +125 up.", "The best other state, which lay at +16.9 meV per Mn or Fe atom in the rougher runs, has relaxed into a structure that differs from the ground state's by a strain of up to 3.1% and shifts of up to 0.03 Å. A start with parallel spins that is relaxed from there reaches no clearly lower form."]}}